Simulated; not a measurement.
{"formula": "La8PdSn2", "space_group": "C2/m", "property": "orbital make-up of the electronic states", "method": {"name": "r²SCAN, with Löwdin's projections of the states", "program": "our DFT code", "known_error": "In our tests on 61 crystals, our DFT code and VASP agreed within 0.05 eV on a centre and 1 point on a share nine times in ten, but another choice of orbitals often changes a share by 10 to 60% of itself, and typically moves a centre by 0.1 eV, or by 0.3 for an early metal's d and 0.7 for a metal's p."}, "notes": ["Our DFT code projects the states on free atoms' orbitals, made orthogonal by Löwdin's method, and our own script averages over energy, so counts and shares are approximate.", "A shell's centre is the mean energy of the middle 80% of its filled states, over all its element's atoms, and its marks are the means around their 10% and 90% points. Its count includes its share of the bonds, so a formally empty shell has one too.", "Energies are from the Fermi level, and states are counted down to −12 eV, or −17 for La 5d, Sn 5s and Sn 5p. A shell may have gaps between its marks, so its centre is a mean and needn't be a level. Weight in a distant band can pull a mark far out, and the centre too.", "Densities of states are of both spins, and are converged to about 5%, except beside narrow peaks and in dips. Those at the Fermi level are averaged over about 0.1 eV, so beside a steep edge they take in its tail.", "The rest of the states lies in shells that aren't named, such as most elements' outer s, or in no orbital, as between the atoms. Most metals' empty p shells aren't projected on, so their neighbours' counts and shares take in part of that weight.", "The d shell of La is wide enough to take in part of the neighbours' states, so its weight in the filled states and at the Fermi level can be too high.", "The f shell of La is empty in the free atom, so its count is mixed in from other states, and its weight in the filled states and at the Fermi level depends much on the projection.", "These states are calculated without spin–orbit coupling, which would split Sn 5p."], "structure": {"cell": {"a": 20.256, "b": 5.248, "c": 7.08, "beta": 107.09}, "sites": [["La", "4i", 0.0889, 0, 0.4572], ["La", "4i", 0.1505, 0, 0.9889], ["La", "4i", 0.2828, 0, 0.6921], ["La", "4i", 0.486, 0, 0.21], ["Pd", "2a", 0, 0, 0], ["Sn", "4i", 0.3231, 0, 0.2645]], "relaxed_in": "r²SCAN", "starting_structure": "a calculated one from the Alexandria database"}, "values": {"filled_shells": {"La 5d": {"electrons_per_atom": 2.2, "centre_eV": -1.31, "lower_mark_eV": -3.7, "upper_mark_eV": -0.2}, "La 4f": {"electrons_per_atom": 0.1, "centre_eV": -1.11, "lower_mark_eV": -3.3, "upper_mark_eV": -0.1}, "Pd 4d": {"electrons_per_atom": 9.2, "centre_eV": -3.53, "lower_mark_eV": -3.7, "upper_mark_eV": -3.0}, "Sn 5s": {"electrons_per_atom": 1.3, "centre_eV": -7.2, "lower_mark_eV": -7.4, "upper_mark_eV": -6.8}, "Sn 5p": {"electrons_per_atom": 2.8, "centre_eV": -1.97, "lower_mark_eV": -2.6, "upper_mark_eV": -1.0}}, "states_at_the_fermi_level_per_eV_per_atom": 0.92, "mean_states_per_eV_per_atom_in_ranges_from_the_fermi_level": {"−1.5 to 0 eV": 0.89, "−0.3 to 0 eV": 0.92, "0 to 0.3 eV": 1.07, "0 to 1.5 eV": 1.59}, "shares_at_the_fermi_level_percent": {"La 5d": 75, "La 4f": 8, "Sn 5p": 4, "Pd 4d": 2, "the rest": 11}, "states_at_the_fermi_level_per_eV_per_atom_of_its_element": {"La 5d": 0.95, "La 4f": 0.097, "Pd 4d": 0.19, "Sn 5s": 0.022, "Sn 5p": 0.19}}, "ground_state": {"method": "r²SCAN", "program": "our DFT code", "energy_above_hull_meV_per_atom": 44, "magnetic_order": "none"}, "notes_on_the_results": {"notes": ["Within 1.5 eV of the Fermi level the density of states, per eV and atom and averaged over about 0.1 eV, is highest (3.01) at the upper end of that range. Within 1.5 eV of the Fermi level it is lowest (0.32) at −1.30 eV."]}, "run_times": {"this_property": ["Our DFT code, r²SCAN single point with density of states (11 atoms, 294 k-points, 1,690-point k-mesh for the density of states): 96 s on 16 vCPUs (AMD EPYC)."]}}